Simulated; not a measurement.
{"formula": "Pt8InAl2", "space_group": "C2/m", "property": "orbital make-up of the electronic states", "method": {"name": "r²SCAN, with Löwdin's projections of the states", "program": "our DFT code", "known_error": "In our tests on 61 crystals, our DFT code and VASP agreed within 0.05 eV on a centre and 1 point on a share nine times in ten, but another choice of orbitals often changes a share by 10 to 60% of itself, and typically moves a centre by 0.1 eV, or by 0.3 for an early metal's d and 0.7 for a metal's p."}, "notes": ["Our DFT code projects the states on free atoms' orbitals, made orthogonal by Löwdin's method, and our own script averages over energy, so counts and shares are approximate.", "A shell's centre is the mean energy of the middle 80% of its filled states, over all its element's atoms, and its marks are the means around their 10% and 90% points. Its count includes its share of the bonds, so a formally empty shell has one too.", "Energies are from the Fermi level, and states are counted down to −12 eV, or −17 for In 5s, In 5p and Al 3p. A shell may have gaps between its marks, so its centre is a mean and needn't be a level. Weight in a distant band can pull a mark far out, and the centre too.", "Densities of states are of both spins, and are converged to about 5%, except beside narrow peaks and in dips. Those at the Fermi level are averaged over about 0.1 eV, so beside a steep edge they take in its tail.", "The rest of the states lies in shells that aren't named, such as most elements' outer s, or in no orbital, as between the atoms. Most metals' empty p shells aren't projected on, so their neighbours' counts and shares take in part of that weight.", "These states are calculated without spin–orbit coupling, which would split In 5p and Pt 5d."], "values": {"filled_shells": {"Pt 5d": {"electrons_per_atom": 9.0, "centre_eV": -3.4, "lower_mark_eV": -5.9, "upper_mark_eV": -1.0}, "In 5s": {"electrons_per_atom": 1.1, "centre_eV": -6.89, "lower_mark_eV": -9.1, "upper_mark_eV": -2.0}, "In 5p": {"electrons_per_atom": 2.2, "centre_eV": -4.43, "lower_mark_eV": -7.6, "upper_mark_eV": -1.2}, "Al 3p": {"electrons_per_atom": 2.1, "centre_eV": -4.95, "lower_mark_eV": -8.1, "upper_mark_eV": -1.4}}, "states_at_the_fermi_level_per_eV_per_atom": 0.57, "mean_states_per_eV_per_atom_in_ranges_from_the_fermi_level": {"−1.5 to 0 eV": 0.83, "−0.3 to 0 eV": 0.67, "0 to 0.3 eV": 0.47, "0 to 1.5 eV": 0.36}, "shares_at_the_fermi_level_percent": {"Pt 5d": 76, "Al 3p": 7, "In 5p": 4, "In 5s": 1, "the rest": 13}, "states_at_the_fermi_level_per_eV_per_atom_of_its_element": {"Pt 5d": 0.6, "In 5s": 0.061, "In 5p": 0.23, "Al 3p": 0.21}}, "structure": {"cell": {"a": 14.016, "b": 3.998, "c": 6.35, "beta": 107.71}, "sites": [["Pt", "4i", 0.101, 0, 0.4734], ["Pt", "4i", 0.1795, 0, 0.9335], ["Pt", "4i", 0.3435, 0, 0.7684], ["Pt", "4i", 0.4549, 0, 0.2766], ["In", "2a", 0, 0, 0], ["Al", "4i", 0.28, 0, 0.3434]], "relaxed_in": "r²SCAN", "starting_structure": "a calculated one from the Alexandria database"}, "ground_state": {"method": "r²SCAN", "program": "our DFT code", "energy_above_hull_meV_per_atom": 81, "magnetic_order": "none"}, "notes_on_the_results": {"notes": ["Within 1.5 eV of the Fermi level the density of states, per eV and atom and averaged over about 0.1 eV, is highest (1.21) at −1.40 eV. Within 1.5 eV of the Fermi level it is lowest (0.26) at the upper end of that range."]}, "run_times": {"this_property": ["Our DFT code, r²SCAN single point with density of states (11 atoms, 486 k-points, 3,179-point k-mesh for the density of states): 3.3 min on 16 vCPUs (Intel Xeon)."]}}